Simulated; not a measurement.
{"formula": "Rb2MgZr2Se6", "space_group": "C2/m", "property": "electric field gradients and quadrupole couplings", "method": {"name": "r²SCAN+rVV10", "program": "dft", "known_error": "In our tests on 74 crystals, 83 quadrupole couplings of various elements lay typically 10% from the measured ones, and within 25% four times in five, though small ones can be far off."}, "notes": ["The gradients are for atoms at rest. Vzz is the tensor's principal value of largest size. A coupling is the size of eQVzz/h, for the isotope's tabulated quadrupole moment Q (Stone, IAEA, INDC(NDS)-0833, 2021). A site's number counts its element's sites in the structure's order.", "The remaining notes are on the crystal's structure and ground state.", "The gap in r²SCAN+rVV10 is typically 20 to 30% too narrow, by our tests."], "caution": "Some of these results are doubtful; see the notes after them.", "structure": {"cell": {"a": 6.765, "b": 11.709, "c": 8.36, "beta": 105.35}, "sites": [["Rb", "4g", 0, 0.1649, 0], ["Mg", "2c", 0, 0, 0.5], ["Zr", "4h", 0, 0.3331, 0.5], ["Se", "4i", 0.2807, 0, 0.311], ["Se", "8j", 0.2316, 0.1686, 0.6879]], "relaxed_in": "r²SCAN+rVV10", "starting_structure": "a calculated one from the Alexandria database"}, "values": {"sites": {"Rb": {"Vzz_1e21_V_per_m2": -5.9, "asymmetry": 0.05, "isotope": "87Rb", "quadrupole_coupling_size_MHz": 19.0, "highest_NQR_line_MHz": 9.52}, "Mg": {"Vzz_1e21_V_per_m2": -0.153, "asymmetry": 0.32, "Vzz_axis": "at 51° to its shortest bond (to Se)", "isotope": "25Mg", "quadrupole_coupling_size_MHz": 0.734, "highest_NQR_line_MHz": 0.216}, "Zr": {"Vzz_1e21_V_per_m2": -0.73, "asymmetry": 0.32, "isotope": "91Zr", "quadrupole_coupling_size_MHz": 3.12, "highest_NQR_line_MHz": 0.919}, "Se1": {"Vzz_1e21_V_per_m2": 0.87, "asymmetry": 0.95}, "Se2": {"Vzz_1e21_V_per_m2": -1.19, "asymmetry": 0.96}}}, "ground_state": {"method": "r²SCAN+rVV10", "program": "dft", "energy_above_hull_meV_per_atom": 0, "magnetic_order": "none"}, "notes_on_the_results": {"notes": ["Where the asymmetry is near 1, Vzz's sign and axis say little."]}, "run_times": {"this_property": ["r²SCAN+rVV10 single point with electric field gradients (11 atoms, 135 k-points): 15 s on 16 vCPUs (Intel Xeon)."]}}